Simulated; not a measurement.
{"step": "CH3CH(CH2)NC(CH3)O* + O* → CH3CH(CH)NC(CH3)O* + OH*", "face": "Co(0001)", "about": "Part of a network of reactions for the thermal atomic layer deposition of Co on itself. The slab was cut from the crystal at rev-vdW-DF2's lattice (a = 2.478, c = 4.003 Å), and is 6.0 Å thick, with its lowest 50% of atoms held. It's a magnet in rev-vdW-DF2, with up to 1.7 μB on an atom, and the learned potentials that proposed its structures take no spin. In rev-vdW-DF2's tests of this slab with Cl, CO and an adatom, a finer k-mesh than the energies' moved an energy of adsorption by up to 0.02 eV (1.2%), a wider cell (where the site was the same) by 0.01 eV (0.7%), and more held layers by 0.02 eV (0.9%), where the percentages are of those energies' mean size. r²SCAN+rVV10 makes the clean slab a stronger magnet than rev-vdW-DF2 does (1.80 μB an atom against 1.67), and can stand apart on it: counted from CH₄ and H₂, it puts a C atom 0.67 eV higher, against at most 0.13 on the pure metals without spin.", "method": "Plane-wave PAW DFT in our DFT code. rev-vdW-DF2 made the structures and vibrations, from starts that learned potentials proposed, and r²SCAN+rVV10, optB88-vdW and RPBE are single points on those structures. optB88-vdW is close kin to rev-vdW-DF2, so their agreement shows little, and RPBE has no dispersion, so it binds large fragments too weakly. A star marks what is adsorbed. Each fragment is alone in its cell on a clean face, where a film that grows is crowded and rough. Energies are electronic, with no zero-point energy unless they say so. The slab is Co64, with its lowest 32 atoms held, in a cell of 0.85 nm² by 22.5 Å, with a dipole correction. Its k-mesh is 2×2 shifted for structures and 3×3 shifted for energies, which are extrapolated from a Gaussian smearing of 0.2 eV. Each energy had a search for lower electronic states. rev-vdW-DF2's also tested for a magnet, and the other methods have spin only where it found one. Wavenumbers are with the slab held still, so by the reduced mass the stretch of a bond to one of its atoms is too low, by up to about half where that atom is much the lighter. Reactants and products are each at their lowest found, and apart, from runs that aren't among those timed here. Atoms count as bonded within 1.22 times the sum of their covalent radii plus 0.1 Å, and hollows of different stacking aren't told apart.", "search": "The learned potential PET-MAD began 18 scans and 40 guesses with the bonds half made, and refined the lowest, which it also tried at 24 other places. Another learned potential climbed from 32 copies of the lowest tops. DFT tried 4 of the lowest paths, and a lower one may exist. Moves between sites and conformers are taken to be faster than the step. One calculator jumped between all these structures, which is the likely cause of any warning on its trajectory's energy.", "known_errors": ["Against 15 barriers of small molecules on Ru, Rh, Ir and NiAl, derived from measurements (three are those of functionals that match molecular beams, one of them RPBE), the mean absolute error was 0.41 eV (46% of the mean size) in rev-vdW-DF2, 0.50 (55%) in r²SCAN+rVV10, 0.35 (39%) in optB88-vdW and 0.16 (18%) in RPBE. On average rev-vdW-DF2 put the 7 from the gas 0.56 eV (77%) too low, the 5 splittings on the surface 0.29 eV (31%) too low and the 3 recombinations 0.28 eV (22%) too high. In rev-vdW-DF2, 29 differences between them of over 0.2 eV (0.87 on average) were 58% off, and 86% had the right sign. So rev-vdW-DF2 missed our pass mark (0.2 eV and 25%, with differences under 50% off and 85% right in sign). RPBE met it. Trends between faces are barely tested. No measured case had a halogen, a precursor or a large ligand, or was on Mo or a silicide.", "A random 162 steps were searched again on PET-MAD alone, about three times as hard and from another seed. In rev-vdW-DF2 its top was over 0.1 eV lower (about 14% of a typical barrier) in 24, and that much higher in 11. Only 10 of the lower ones were converged saddles that lead to the products, and those were at most 0.5 eV lower.", "As a test of the program alone, VASP made r²SCAN+rVV10 single points on the same structures for 1099 steps of smaller fragments without spin. Its barriers differed from our DFT code's by a mean 0.004 eV (0.6% of their mean size), and by at most 0.03."], "outcome": "The top is a saddle that was converged on DFT's forces, with a negative curvature along its mode. DFT relaxations from its two sides gave the structures before and after it. Those could stop at 0.05 eV/Å, so either may be a shelf and no true minimum.", "top_above_the_reactants_eV": {"rev-vdW-DF2": 1.1, "r²SCAN+rVV10": 1.11, "optB88-vdW": 1.15, "RPBE": 1.05, "range": "0.10 eV, 9% of their mean size (0.05 eV without RPBE)"}, "reaction_energy_eV": {"rev-vdW-DF2": 0.19, "r²SCAN+rVV10": 0.12, "optB88-vdW": 0.22, "RPBE": 0.17, "range": "0.10 eV, 57% of their mean size (0.10 eV without RPBE)", "signs": "agree"}, "rates": {"about": "By transition-state theory, at kT/h over the highest in free energy of the top and the two sides, with no tunnelling, diffusion or count of equivalent paths. Where two fragments meet, a constant is per site, and is to be multiplied by both coverages. The adsorbate's atoms vibrate harmonically on a rigid slab, with imaginary modes and those under 50 cm⁻¹ raised to that, which understates the entropy of what is loosely bound.", "°C": [200, 300, 400], "forward": {"rev-vdW-DF2_zero_point_change_to_the_top_eV": -0.14, "rev-vdW-DF2_prefactor_over_the_top_at_300_°C_per_s": "1.4e+13", "log10_rate_constant_per_s": {"rev-vdW-DF2": [2.8, 4.7, 6.0], "r²SCAN+rVV10": [2.7, 4.6, 5.9], "optB88-vdW": [2.4, 4.3, 5.7], "RPBE": [3.4, 5.2, 6.4], "range": [1.0, 0.9, 0.7], "range_without_RPBE": [0.4, 0.4, 0.3]}}, "backward": {"rev-vdW-DF2_zero_point_change_to_the_top_eV": -0.1, "rev-vdW-DF2_prefactor_over_the_top_at_300_°C_per_s": "3.1e+12", "log10_rate_constant_per_s": {"rev-vdW-DF2": [3.9, 5.4, 6.4], "r²SCAN+rVV10": [3.0, 4.6, 5.8], "optB88-vdW": [3.7, 5.2, 6.3], "RPBE": [4.2, 5.6, 6.7], "range": [1.2, 1.0, 0.9], "range_without_RPBE": [0.9, 0.8, 0.6]}}}, "in_rev-vdW-DF2": {"apart": {"CH3CH(CH2)NC(CH3)O*": "C to 2 Co; H to 1 Co; N to 2 Co; O to 1 Co", "O*": "O to 3 Co", "CH3CH(CH)NC(CH3)O*": "C to 3 Co; N to 1 Co; O to 1 Co", "OH*": "O to 3 Co"}, "along_the_path": {"before": {"eV_against_the_top_on_the_structures_mesh": -0.97, "parting_C1–H3_Å": 1.11, "forming_H3–O17_Å": 2.48, "bonded": "C to 1 Co; N to 1 Co; O to 1 Co; O to 3 Co"}, "top": {"eV_against_the_top_on_the_structures_mesh": 0.0, "parting_C1–H3_Å": 1.49, "forming_H3–O17_Å": 1.25, "bonded": "C to 2 Co; H to 1 Co; N to 1 Co; O to 1 Co; O to 3 Co"}, "after": {"eV_against_the_top_on_the_structures_mesh": -0.65, "parting_C1–H3_Å": 3.0, "forming_H3–O17_Å": 0.97, "bonded": "C to 3 Co; N to 1 Co; O to 1 Co; O to 3 Co"}}, "at_the_top": {"bonds_to_the_slab_Å": {"C1–Co(s)": [2.0, 2.06], "H3–Co(s)": [1.76], "N10–Co(s)": [1.95], "O16–Co(s)": [1.94], "O17–Co(s)": [1.9, 1.92, 2.12]}, "own_bonds_Å": {"C1–C4": 1.53, "C4–C6": 1.53, "C4–N10": 1.47, "N10–C11": 1.32, "C11–C12": 1.51, "C11–O16": 1.29, "H3–O17": 1.25}, "bader_charge_e": -1.63, "bader_charges_e": {"C1": -0.49, "C4": 0.36, "C6": 0.02, "N10": -1.13, "C11": 1.27, "C12": 0.02, "O16": -1.13, "O17": -0.99}, "work_function_eV": {"clean": 5.21, "with_it": 4.14}, "d_band_centre_of_the_bonded_atoms_when_clean_eV": -1.39, "moment_of_the_cell_μB": {"clean": 106.89, "with_it": 106.36}, "largest_move_of_a_slab_atom_Å": 0.11, "wavenumbers_cm-1": "1558i 58 89 97 109 142 173 210 219 250 280 289 325 414 422 460 487 526 564 578 620 704 825 878 940 992 1007 1023 1031 1073 1100 1177 1248 1281 1337 1347 1368 1408 1418 1428 1436 1449 1465 2816 2856 2902 2950 2981 3010 3021 3063", "structure_Å": "C1 0.00 0.00 1.65; H2 -0.93 -0.32 2.17; H3 0.50 -1.40 1.68; C4 0.92 0.69 2.66; H5 1.11 -0.03 3.49; C6 0.31 1.95 3.27; H7 0.94 2.38 4.06; H8 0.16 2.71 2.49; H9 -0.68 1.73 3.70; N10 2.20 0.98 1.99; C11 3.35 1.00 2.65; C12 3.46 0.72 4.13; H13 4.45 1.04 4.47; H14 2.68 1.23 4.71; H15 3.36 -0.36 4.31; O16 4.47 1.20 2.04; O17 0.80 -2.58 1.37; Co(s) 0.84 -0.93 0.02; Co(s) -0.40 1.15 0.05; Co(s) 2.10 1.19 0.06; Co(s) 4.59 1.18 0.10; Co(s) -0.45 -3.17 0.06; Co(s) 2.12 -3.14 0.09"}}, "run_times": ["a search for a fragment's poses with the learned potential PET-MAD (80 atoms): 537 s on 16 vCPUs (AMD EPYC).", "a search for a step's saddles with the learned potential PET-MAD (81 atoms): 1,290 s on 16 vCPUs (Intel Xeon).", "rev-vdW-DF2 search for a saddle and its ends in our DFT code, with the learned potential PET-MAD choosing the steps, 2 runs (81 atoms): 1,867 to 2,744 s each on 16 vCPUs (AMD EPYC, Intel Xeon).", "rev-vdW-DF2 relaxation of a slab in our DFT code (64 atoms): 82 s on 16 vCPUs (Intel Xeon).", "rev-vdW-DF2 single point on a slab in our DFT code, with a search for lower electronic states, 3 runs (64 to 81 atoms): 138 to 294 s each on 16 vCPUs (AMD EPYC, Intel Xeon).", "r²SCAN+rVV10 single point on a slab in our DFT code, with a search for lower electronic states, 2 runs (64 to 81 atoms): 241 to 295 s each on 16 vCPUs (AMD EPYC).", "optB88-vdW single point on a slab in our DFT code, with a search for lower electronic states, 2 runs (64 to 81 atoms): 277 to 360 s each on 16 vCPUs (Intel Xeon).", "RPBE single point on a slab in our DFT code, with a search for lower electronic states, 2 runs (64 to 81 atoms): 124 to 247 s each on 16 vCPUs (AMD EPYC, Intel Xeon).", "searches for saddles and their ends with a learned potential, and not DFT (81 atoms): 15 s on one shared H100.", "rev-vdW-DF2 force constants of an adsorbate by finite differences in our DFT code, 3 runs (81 atoms): 769 to 2,211 s each on 16 vCPUs (AMD EPYC, Intel Xeon)."]}